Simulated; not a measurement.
{"formula": "Fr2PdO2", "space_group": "Immm", "property": "electric field gradients and quadrupole couplings", "method": {"name": "r²SCAN", "program": "dft", "known_error": "In our tests on 74 crystals, 83 quadrupole couplings of various elements lay typically 10% from the measured ones, and within 25% four times in five, though small ones can be far off."}, "notes": ["The gradients are for atoms at rest. Vzz is the tensor's principal value of largest size. A coupling is the size of eQVzz/h, for the isotope's tabulated quadrupole moment Q (Stone, IAEA, INDC(NDS)-0833, 2021).", "We haven't compared a gradient at Fr with measurement, so the known error doesn't cover it.", "The values leave out spin–orbit coupling.", "The remaining notes are on the crystal's structure and ground state.", "Nearly all the compounds of Fr from which the hull is built are copies of like elements' compounds, so a missing competing phase is likelier than usual."], "caution": "Some of these results are doubtful; see the notes after them.", "values": {"sites": {"Fr": {"Vzz_1e21_V_per_m2": -18.1, "asymmetry": 0.06}, "Pd": {"Vzz_1e21_V_per_m2": null}, "O": {"Vzz_1e21_V_per_m2": -9.48, "asymmetry": 0.79, "Vzz_axis": "along c", "isotope": "17O", "quadrupole_coupling_size_MHz": 5.87, "highest_NQR_line_MHz": 1.61}}}, "structure": {"cell": {"a": 3.398, "b": 6.462, "c": 9.905}, "sites": [["Fr", "4i", 0, 0, 0.319], ["Pd", "2b", 0, 0.5, 0.5], ["O", "4g", 0, 0.1991, 0]], "relaxed_in": "r²SCAN", "starting_structure": "a guess, made by putting other elements into another crystal's structure, with its cell estimated from like compounds, by learned potentials and a fit to DFT's volumes"}, "ground_state": {"method": "r²SCAN", "program": "dft", "energy_above_hull_meV_per_atom": 113, "magnetic_order": "none"}, "notes_on_the_results": {"notes": ["In 10²¹ V/m², Vzz comes out as −10.9 (asymmetry 0.96) at Pd. That isn't given as a value, since it's what is left of large parts that cancel, on which our codes have disagreed.", "By Löwdin's projections, O's p orbital along the axis of Vzz holds 1.89 electrons, and the two across it 1.61 each on average. These counts move charge from anions to cations, so they compare only between sites with like neighbours, and to about 0.03 electron. In our tests such counts followed large changes of a gradient, but not always those of about 10%.", "Where the asymmetry is near 1, Vzz's sign and axis say little.", "The remaining notes are on the crystal's structure and ground state.", "In our tests on compounds of Rh, Ir, Pd, Pt or Au with oxygen or a halogen, so narrow a gap in r²SCAN was typically 45 to 65% narrower than HSE06's, which may itself be too wide."]}, "run_times": {"this_property": ["r²SCAN single point with electric field gradients (5 atoms, 384 k-points): 6 s on 4 vCPUs (AMD EPYC).", "r²SCAN single point (5 atoms, 384 k-points): 8 s on 4 vCPUs (AMD EPYC).", "Together these used 56 vCPU-seconds."]}}